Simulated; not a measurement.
{"formula": "Sc6ZrSe8", "space_group": "Fm-3m", "property": "orbital make-up of the electronic states", "method": {"name": "r²SCAN, with Löwdin's projections of the states", "program": "our DFT code", "known_error": "In our tests on 61 crystals, our DFT code and VASP agreed within 0.05 eV on a centre and 1 point on a share nine times in ten, but another choice of orbitals often changes a share by 10 to 60% of itself, and typically moves a centre by 0.1 eV, or by 0.3 for an early metal's d and 0.7 for a metal's p."}, "notes": ["Our DFT code projects the states on free atoms' orbitals, made orthogonal by Löwdin's method, and our own script averages over energy, so counts and shares are approximate."], "caution": "The crystal's structure or ground state is in some doubt; see the notes after the results.", "values": {"filled_shells": null, "shares_at_the_fermi_level_percent": null}, "structure": {"cell": {"a": 10.856}, "sites": [["Sc", "24d", 0, 0.25, 0.25], ["Zr", "4a", 0, 0, 0], ["Se", "8c", 0.25, 0.25, 0.25], ["Se", "24e", 0.2549, 0, 0]], "relaxed_in": "r²SCAN", "starting_structure": "a calculated one from the Alexandria database"}, "ground_state": {"method": "r²SCAN", "program": "our DFT code", "energy_above_hull_meV_per_atom": 47, "magnetic_order": "antiferromagnetic"}, "notes_on_the_results": {"notes": ["A run for this analysis departs from the ground state's: a moment differs by 0.33 μB. So one of the two isn't converged, or they are in different states. For that reason its figures, which follow, don't count as the crystal's values. Filled states per atom, of the shells that this analysis covers, with their centre, and in brackets their mean energies around the 10% and the 90% mark: Sc 3d, 1.9 electrons at −3.46 eV (−9.18 to −0.25); Zr 4d, 3.0 electrons at −3.24 eV (−9.02 to −0.16); Se 4p, 4.7 electrons at −4.86 eV (−6.37 to −3.43). Energies are from the Fermi level, and states are counted down to −17 eV. A shell may have gaps between its marks, and a little weight in a distant band can pull either one far out. The d shell of Sc is wide enough to take in part of its neighbours' states, so its count can be too high.", "A run for this analysis departs from the ground state's: a moment differs by 0.33 μB. So one of the two isn't converged, or they are in different states. For that reason its figures, which follow, don't count as the crystal's values. States at the Fermi level, per eV and per atom of each element: Sc 3d 0.884, Zr 4d 1.897 and Se 4p 0.079. So the states there are 64% Sc 3d, 23% Zr 4d, 8% Se 4p and 5% in other orbitals. The d shell of Sc is wide enough to take in part of its neighbours' states, so its share can be too high. All the states, of both spins, per eV and atom: 0.551 at the Fermi level. Below it they average 0.483 over 0.3 eV and 0.264 over 1.5 eV, and above it 0.612 and 1.106. Within 1.5 eV of the Fermi level, and averaged over about 0.1 eV, that density is highest (2.19) at +1.45 eV. It is lowest (0.047) at the lower end of that range.", "The remaining notes are on the crystal's structure and ground state.", "Only some starts reach its moments, and DFT often gives such a metal moments that the real one lacks, so this one's may not be real."]}, "run_times": {"this_property": ["Our DFT code, r²SCAN single point with density of states, 4 runs (30 atoms, 486-point k-mesh for the density of states, spin-polarised): from 3.0 min (100 k-points) to 5.2 min (245 k-points) on 16 vCPUs (Intel Xeon), summing to 17 min."]}}